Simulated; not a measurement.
{"formula": "Cu2HfTe2S", "space_group": "C2/m", "property": "point defect", "of": {"defect": "F on S's site"}, "method": {"name": "HSE06 supercell at one k-point, with the atoms held where r²SCAN left them after a search in PBEsol, and corrected for its size", "program": "VASP 6.6.1, with our DFT code for the band gap and the permittivities, and pydefect 0.10.1 for the correction", "known_error": "Twenty donors' levels were 0.13 eV from measured ones on average, but the eight deeper than 0.1 eV were 0.3 off and the worst 1.2; those tests had no host whose gap r²SCAN closes."}, "notes": ["A shallow level's depth isn't the hybrid's own, since the model takes its mass and permittivity from the study in r²SCAN.", "The remaining notes are on the crystal's structure and ground state.", "r²SCAN puts Cu's and Ag's filled d levels too high, so such a compound's gap is typically 0.6 to 1.1 eV too narrow, and can close."], "caution": "Some of these results are doubtful; see the notes after them.", "structure": {"cell": {"a": 20.422, "b": 3.977, "c": 7.238, "beta": 103.85}, "sites": [["Cu", "4i", 0.0536, 0, 0.1445], ["Cu", "4i", 0.2872, 0, 0.5806], ["Hf", "4i", 0.3565, 0, 0.9692], ["Te", "4i", 0.0689, 0, 0.7899], ["Te", "4i", 0.2511, 0, 0.2164], ["S", "4i", 0.403, 0, 0.6972]], "relaxed_in": "r²SCAN", "starting_structure": "a calculated one from the Open Quantum Materials Database"}, "values": {"host_band_gap_eV": 0.4, "stable_charges": [1, 0], "transition_levels": [{"charges": "+1/0", "above_valence_band_eV": 0.38, "below_conduction_band_eV": 0.03, "kind": "shallow donor"}]}, "ground_state": {"method": "r²SCAN", "program": "our DFT code", "energy_above_hull_meV_per_atom": 53, "magnetic_order": "none"}, "notes_on_the_results": {"notes": ["Charges from +1 to −1 were calculated, in a supercell of 48 atoms whose images lie 10.8 Å apart. There, at one mean-value k-point, away from Γ, VASP relaxed eleven defect structures with PBEsol, and then, with r²SCAN, the best at each charge that the defect held. A relaxation stops, often at its first step in the second functional, once it is predicted to gain under 4 meV more in the first or 8 meV in the second, and that gain is counted. One that runs out of steps may have up to 50 meV left. The size correction (after Kumagai and Oba) uses a static permittivity of 10 to 26 by axis, from our DFT code's perturbation theory with r²SCAN. That functional gives this crystal a direct gap of only 0.38 eV, so the permittivity is a rough one, from a coarse k-mesh that avoids the points of high symmetry.", "VASP then ran HSE06 on two of the defect's structures and on the perfect cell, with the atoms held. Those are the states that were stable in r²SCAN or might become so, and the hybrid hasn't tested any other charge. The valence-band top is the perfect cell's highest level, moved by r²SCAN's step from its k-point to the true top, and the gap of 0.4 eV is HSE06's by our DFT code. Spin–orbit coupling is left out, and may narrow that gap by up to a few tenths of an eV.", "As the Fermi level rises through the gap, the defect's charge goes from +1 to 0. (+1/0) is shallow: no deeper state of its electron was found, and a hydrogen-like model with a calculated band mass of 0.41 free-electron masses binds it by roughly 0.027 eV. No negative state was found to be stable in the gap.", "Counting from the valence-band top, the study from r²SCAN's energies, in the same gap, has (+1/0) shallow, about 0.027 eV from the conduction-band bottom by a hydrogen-like model.", "At a charge of +1, it has 1 Hf at 1.90 Å, where S had 3 Cu at 2.31 to 2.36 Å and 1 Hf at 2.38 Å (of which 3 Cu are now 2.80 to 3.03 Å away), and lies 0.5 Å off the site, and 3 Cu atoms have moved 0.6 to 0.7 Å away from the defect's site.", "At a charge of −1 the extra electrons spread widely from each of the search's usual starting structures that settled in PBEsol, whose conduction band lies too low. So four distorted starting structures were relaxed again at a k-point where that band lies 0.09 eV higher. None gave a settled structure with those electrons localised in the gap. A DX centre isn't ruled out.", "With so narrow a gap in r²SCAN the bands are far from parabolic, so the band mass is rough, and so is a shallow level's depth. Only the nearest neighbours are listed, so longer bonds may be left out."]}, "run_times": {"this_property": ["Our DFT code, r²SCAN single point, 2 runs (12 atoms): 11 s (36 k-points) and 32 s (150 k-points) on 4 vCPUs (Intel Xeon).", "Our DFT code, r²SCAN single point with band energies, 2 runs (12 atoms, 96 k-points): 9 s (bands at 31 k-points) and 17 s (bands at 138 k-points) on 16 vCPUs (Intel Xeon).", "Our DFT code, r²SCAN single point with band energies, 4 runs (12 atoms): from 24 s (96 k-points, bands at 13 k-points) to 30 s (96 k-points, bands at 26 k-points) on 4 vCPUs (Intel Xeon), summing to 1.8 min.", "Our DFT code, HSE06 single point with band energies, 3 runs (12 atoms, 80 k-points): from 5.5 min (bands at 2 k-points) to 8.9 min (bands at 10 k-points) on 16 vCPUs (Intel Xeon), summing to 21 min.", "Our DFT code, HSE06 single point (12 atoms, 80 k-points): 3.6 min on 16 vCPUs (Intel Xeon).", "Our DFT code, r²SCAN DFPT permittivity and Born charges with their ground state (12 atoms, 36 k-points): 6.4 min on 16 vCPUs (Intel Xeon).", "Our DFT code, r²SCAN DFPT Γ-point phonons with their ground state (12 atoms, 36 k-points): 25 min on 16 vCPUs (Intel Xeon).", "pydefect, finite-size charge corrections, 11 runs: 1 to 3 s each on 4 vCPUs (AMD EPYC), summing to 30 s.", "Its runs, timed or not, include those on the perfect crystal, and the semilocal search for the defect's structures."]}}